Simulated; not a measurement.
{"formula": "BaMo4O8(PO4)2", "space_group": "I-42m", "property": "point defect", "of": {"defect": "Y on Ba's site"}, "method": {"name": "r²SCAN supercell at one k-point, searched from several starting structures in PBEsol, corrected for its size, and set against HSE06's band edges", "program": "VASP 6.6.1, with our DFT code for the band edges and the permittivity, and pydefect 0.10.1 for the correction"}, "notes": ["Charges from +1 to −3 were calculated, in a supercell of 92 atoms whose images lie 10.6 Å apart. There, at one mean-value k-point, away from Γ, VASP relaxed 20 defect structures with PBEsol, and then, with r²SCAN, the best at each charge that the defect held. A relaxation stops, often at its first step in the second functional, once it is predicted to gain under 4 meV more in the first or 8 meV in the second, and that gain is counted. One that runs out of steps may have up to 50 meV left. The size correction (after Kumagai and Oba) uses a static permittivity of 7.6 to 9.0 by axis.", "O₂ is taken as no richer than at 1000 K and 1 bar, and all else is at 0 K.", "The remaining notes are on the crystal's structure and ground state.", "The gap in r²SCAN is typically 20 to 30% too narrow, by our tests."], "structure": {"cell": {"a": 7.475, "c": 11.254}, "sites": [["Ba", "2a", 0, 0, 0], ["Mo", "8i", 0.1219, 0.1219, 0.3697], ["P", "4c", 0, 0.5, 0], ["O", "8i", 0.1291, 0.1291, 0.5865], ["O", "8i", 0.1411, 0.1411, 0.2211], ["O", "16j", 0.1144, 0.3744, 0.9222]], "relaxed_in": "r²SCAN", "starting_structure": "a measured one from the Crystallography Open Database"}, "values": {"host_band_gap_eV": 3.21, "stable_charges": [1, 0], "further_charges_may_be_stable": true, "transition_levels": [{"charges": "+1/0", "above_valence_band_eV": 1.64, "below_conduction_band_eV": 1.57, "kind": "electron localised at the defect"}], "growth_for_these_energies": {"favours_the_defect": "most", "chemical_potentials_from_elements_at_0_K_eV": {"Y": -8.31, "Ba": -6.33}, "in_equilibrium_with": ["solid Mo₄O₁₁ from OQMD", "solid MoO₂ from the Materials Project", "solid Mo₃O₆(P₂O₇) (structure by analogy)", "solid YPO₄ from the Materials Project"]}, "unpaired_electrons": {"+1": 0, "0": 1}, "capture_of_a_carrier": {"charge_before": 0, "captures": "hole", "zero_phonon_line_eV": 1.64, "relaxation_energy_eV": 0.72, "mean_phonon_energy_meV": 87, "huang_rhys_factor": 8.3, "classical_barrier_to_nonradiative_capture_eV": 0.29, "emission_peak_if_radiative_eV": 0.92, "emission_width_at_300_K_eV": 0.61}}, "ground_state": {"method": "r²SCAN", "program": "our DFT code", "energy_above_hull_meV_per_atom": 0, "magnetic_order": "none"}, "notes_on_the_results": {"notes": ["Aligned by the mean electrostatic potential, HSE06's valence-band top lies 0.63 eV below r²SCAN's, and its conduction-band bottom 0.26 eV above r²SCAN's, whose gap is 2.32 eV with the supercell's settings. Unless it is said below, a deep level stays put while those edges move, so its depth changes by that edge's shift.", "At the level (+1/0) the electron is localised on a single Mo (one with 6 O neighbours). Its energy is taken from the orbital that it fills, in the distorted cell with that orbital empty, since r²SCAN would spread it out, and moves with the conduction-band bottom from r²SCAN to HSE06. It isn't known whether the defect can turn negative, since no starting structure put a second electron into the first one's distortion.", "At a charge of +1, it has 6 O at 2.17 to 2.57 Å, where Ba had 12 O at 2.90 to 3.05 Å (of which 7 O are now 3.37 to 4.30 Å away), and lies 1.3 Å off the site. At a charge of 0 the defect has the localised electron. 66% of its orbital is on one Mo, with 15% in all on two O nearby. The Mo's 6 bonds to O, of 1.75 to 2.31 Å, change by between −0.04 and +0.08 Å. Farther out, one Y at 3.89 Å moves most, by 0.14 Å.", "At a charge of −1 it or the atoms near it can rearrange, but the best such structure that was found misses being stable by 0.01 eV where it comes nearest: it has 6 O at 2.11 to 3.21 Å, where Ba had 12 O at 2.90 to 3.05 Å (of which 6 O are now 3.31 to 4.06 Å away), and lies 1.0 Å off the site.", "At a charge of 0 the defect can capture a hole from the valence-band top, which frees 1.64 eV. The atoms then move, by 2.2 amu^½ Å in mass-weighted distance, and give 0.72 eV to phonons, so the emission peaks at 0.92 eV. Of that relaxation, 0.23 eV is the correction for the cell's size, mostly for the ions' polarisation beyond it. The motion and its forces are only those within the cell. By the forces that set off that motion, the phonons' mean energy is 87 meV, and so the Huang–Rhys factor is 8.3. That makes the band 0.59 eV wide at half its height in the cold, and 0.61 eV at 300 K. The two states' parabolas cross 0.29 eV up, which is the classical barrier to capture without light. Any error in HSE06's gap passes into these energies. Stiff modes rule the phonons' mean energy, so the Huang–Rhys factor is a lower bound. The hole is taken from its band's edge, though by this method it first traps itself in this crystal, by 0.81 eV, which would lower the zero-phonon line by as much. In our tests in GaN, this method's emission peaks were 0.15 to 0.9 eV too low.", "By this method an electron also traps itself in the perfect crystal, by 0.57 eV, so no more than the rest of its depth binds it to the defect.", "Only the nearest neighbours are listed, so longer bonds may be left out. Where Y has a partly filled d shell, its levels are less sure, since r²SCAN misplaces such a shell. In such a compound of Mo, HSE06's gap may be too wide as well as too narrow, and the levels' depths err with it. The edges' error also passes into the formation energies of charged states, and of those with a shallow or localised carrier."], "on_the_method": {"known_error": "Twenty donors' levels were 0.15 eV from measured ones on average, but the seven deeper than 0.1 eV were 0.4 off and the worst 1.4; formation energies were 0.5 eV off for Schottky and Frenkel pairs, nearly all in halides, and a like calculation of neutral oxygen vacancies was 0.8 eV off."}}, "run_times": {"this_property": ["Our DFT code, r²SCAN single point (23 atoms, 3×3×3 k-mesh): 10 s on 4 vCPUs (AMD EPYC).", "Our DFT code, HSE06 single point with band energies (23 atoms, 3×3×3 k-mesh, bands at 5 k-points): 2.1 min on 16 vCPUs (AMD EPYC).", "Our DFT code, r²SCAN single point with band energies (23 atoms, 75 k-points, bands at 4 k-points): 17 s on 4 vCPUs (AMD EPYC).", "Our DFT code, r²SCAN DFPT Γ-point phonons, permittivity and Born charges with their ground state (23 atoms, 75 k-points, further k-points of its own for the field's response): 71 s on 16 vCPUs (AMD EPYC).", "pydefect, finite-size charge corrections, 32 runs: 2 to 4 s each on 4 vCPUs (AMD EPYC), summing to 91 s.", "Its runs, timed or not, include those on the perfect crystal, and any on an element, but not those behind its hull of competing phases."]}}